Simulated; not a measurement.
{"formula": "Cr2TeO6", "space_group": "P4_2/mnm", "property": "magnetic ground state among collinear orders", "method": {"name": "r²SCAN+U (U = 1 eV on Cr)", "program": "dft", "known_error": "On oxides and halides with a U in our tests, it told rightly whether a magnet has a net moment or is an antiferromagnet in 158 of 184, missed measured ordered moments by 0.3 μB on average, and gave an order to 10 of 11 that really have none."}, "notes": ["The moments are spins alone, and a site's is that within a sphere whose radius is about 0.4 of its atom's shortest bond.", "The values with spin–orbit coupling rest on a further run, with no atom moved and the spins started along c. All the others leave it out.", "In our tests on oxides, the gap in r²SCAN with a U missed measured ones by 0.5 eV on average, and was about as often too wide as too narrow."], "caution": "Some of these results are doubtful; see the notes after them.", "structure": {"cell": {"a": 4.561, "c": 9.028}, "sites": [["Cr", "4e", 0, 0, 0.335], ["Te", "2a", 0, 0, 0], ["O", "4f", 0.3001, 0.3001, 0], ["O", "8j", 0.3075, 0.3075, 0.3366]], "relaxed_in": "r²SCAN+U (U = 1 eV on Cr)", "starting_structure": "a measured one from the Crystallography Open Database"}, "values": {"magnetic_order": "antiferromagnetic", "kind_of_order_is_decided_in_this_method": true, "net_moment_μB_per_formula_unit": 0.0, "site_moments_μB": {"Cr": [2.4, -2.4]}, "with_spin_orbit": {"sizes_of_spin_moments_μB": {"Cr": 2.4}}, "without_it_on_the_same_k_points": {"sizes_of_spin_moments_μB": {"Cr": 2.4}}, "list_of_orders": [{"order": "the ground state's order (spins opposed in all of the Cr–Cr pairs at 3.00 Å and all at 3.57 Å)", "energy_meV_per_magnetic_atom": -24}, {"order": "spins opposed in all of the Cr–Cr pairs at 3.00 Å, half at 3.57 Å and half at 4.56 Å", "energy_meV_per_magnetic_atom": -17.5}, {"order": "spins opposed in all of the Cr–Cr pairs at 3.00 Å, half at 3.57 Å and all at 4.56 Å", "energy_meV_per_magnetic_atom": -17.5}, {"order": "spins opposed in none of the Cr–Cr pairs at 3.00 Å and all at 3.57 Å", "energy_meV_per_magnetic_atom": -16.0}, {"order": "parallel spins", "energy_meV_per_magnetic_atom": 0}]}, "measured": ["The measured magnetic order is antiferromagnetic, at 4 K, by neutron diffraction, on a powder (Zhu et al., arXiv:1409.1243, 2014).", "The measured ordered moment of its Cr atoms is 2.45 μB, at 4.2 K, by neutron diffraction (quoted by Singh Mudher et al., arXiv:cond-mat/0409340, 2004).", "A real order can be non-collinear, or repeat over a longer distance than any of the few arrangements that are calculated.", "An ordered moment that is measured by neutrons includes the orbital part, and in an antiferromagnet is lowered by zero-point fluctuations of the spins, while a calculated one is the spin within a sphere."], "ground_state": {"method": "r²SCAN+U", "program": "dft", "energy_above_hull_meV_per_atom": 0}, "notes_on_the_results": {"notes": ["By their coarse meshes of k-points, the list's energies can be several meV off.", "Spins are opposed in all of the Cr–Cr pairs at 2.98 Å and in all at 3.57 Å. The spins form alternating (001) layers, 1.5 to 3.0 Å apart.", "This is the lowest state found from 15 collinear starts. The list's distances and energies, per Cr, are from rougher runs with fewer k-points, on the structure relaxed from parallel spins. With the two compared states relaxed and with the full k-points, this state lies 25 meV per Cr below parallel spins. The list leaves out further states, from −12.1 up."]}}